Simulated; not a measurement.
{"step": "HI* → H* + I*", "covered_by": "O*, 18 in the cell, or 14.5 a nm²", "face": "tetragonal MoSi₂(112)", "about": "Part of a network of reactions for the thermal atomic layer deposition of MoSi2 on itself. The slab was cut from the crystal at rev-vdW-DF2's lattice (a = 3.215, c = 7.867 Å), and is 8.3 Å thick, with its lowest 57% of atoms held and Si outermost. In rev-vdW-DF2 it had the lowest surface energy of 19 endings of 9 low-index faces that aren't polar, each in its smallest cell, at chemical potentials midway between those of the film's equilibria with its two neighbouring solids. In rev-vdW-DF2's tests of this slab with Cl, CO and an adatom, a finer k-mesh than the energies' moved an energy of adsorption by up to 0.02 eV (1.8%), a wider cell (where the site was the same) by 0.03 eV (2.3%), and more held layers by 0.09 eV (7.4%), where the percentages are of those energies' mean size. Its outer atoms shift off their symmetric places, in patterns that lie within 0.02 eV a cell of one another. The film is taken to be this form of the crystal, though it may grow in another, or be amorphous.", "method": "Plane-wave PAW DFT in our DFT code. rev-vdW-DF2 made the structures and vibrations, from starts that learned potentials proposed, and r²SCAN+rVV10, optB88-vdW and RPBE are single points on those structures. optB88-vdW is close kin to rev-vdW-DF2, so their agreement shows little. RPBE has no dispersion, so it binds large fragments too weakly, to the slab and to each other. A star marks what is adsorbed. Energies are electronic, with no zero-point energy unless they say so. PET-MAD ran with D3 dispersion. The slab is Mo24Si60, with its lowest 48 atoms held, in a cell of 1.24 nm² by 25 Å, with a dipole correction. Its k-mesh is 2×2 shifted for structures and 3×3 for energies, which are extrapolated from a Gaussian smearing of 0.2 eV. Each energy had a search for lower electronic states. rev-vdW-DF2's also tested for a magnet, and the other methods have spin only where it found one. In a bond or a structure the slab's atoms are marked (s) and the layer's (l), and z is from the slab's highest atom under the layer alone. Atoms count as bonded within 1.22 times the sum of their covalent radii plus 0.1 Å, and hollows of different stacking aren't told apart. Wavenumbers are with the slab held still, so by the reduced mass the stretch of a bond to one of its atoms is too low, by up to about half where that atom is much the lighter. The layer is held still too, so the stretch of a heavy atom's bond to one of its light atoms can be several times too low. The layer's copies are spectators, and whatever the equation names is added to them. Every structure has that same count, which stay whole on the slab but are arranged anew, and its energy is taken against the layer alone, as its own search arranged it, which needn't be the lowest way. What is added can squeeze the spectators into the rest of a small cell, which can cost more than on a wide face at this coverage. Only a metal atom that is added, bare or in a complex, may bond to spectators, and not if one of its ligands is their like. Any other bond to one counts as another species, and so as another step. Whether such a layer would form, or last at a process's temperature, isn't tested here. Each reactant and product is at its lowest found, in a cell of its own with the whole layer.", "the_layer_alone_in_rev-vdW-DF2": {"copies_by_their_bonds": {"O to 2 Si": 11, "O to 1 Mo and 2 Si": 6, "O to 1 Mo and 1 Si": 1}, "it_rebuilds_the_face": "It moves atoms of the slab by up to about 1.6 Å."}, "search": "The learned potential PET-MAD began 18 scans and 40 guesses with the bonds half made, tried tops in 64 further arrangements of the spectators, and refined the lowest. DFT tried 1 of its lowest paths, and a lower one may exist. Moves between sites, of the spectators too, are taken to be faster than the step.", "known_errors": ["Against 15 barriers of small molecules on Ru, Rh, Ir and NiAl, derived from measurements (three are those of functionals that match molecular beams, one of them RPBE), the mean absolute error was 0.41 eV (46% of the mean size) in rev-vdW-DF2, 0.50 (55%) in r²SCAN+rVV10, 0.35 (39%) in optB88-vdW and 0.16 (18%) in RPBE. On average rev-vdW-DF2 put the 7 from the gas 0.56 eV (77%) too low, the 5 splittings on the surface 0.29 eV (31%) too low and the 3 recombinations 0.28 eV (22%) too high. In rev-vdW-DF2, 29 differences between them of over 0.2 eV (0.87 on average) were 58% off, and 86% had the right sign. So rev-vdW-DF2 missed our pass mark (0.2 eV and 25%, with differences under 50% off and 85% right in sign). RPBE met it. Trends between faces are barely tested. No measured case had a halogen, a precursor or a large ligand, or was on Mo or a silicide.", "That check is of clean faces. Among spectators only two values were checked, water's binding among O on Ru and CO's barrier to burning among O on Rh (with 0.44 of a layer, against the measured 0.5), and the mean absolute error was 0.18 eV (20% of the mean size) in rev-vdW-DF2, 0.33 (37%) in r²SCAN+rVV10, 0.18 (21%) in optB88-vdW and 0.27 (30%) in RPBE. These are too few for a pass.", "A lower arrangement may exist. A fragment that is no step's reactant has seldom had such a start.", "Of 161 random states and tops on covered faces, a search twice as long from another seed found one lower by over 0.1 eV for 29 (18%), by 1.12 eV at most, and only a higher one for 25. It found one for 1 of the 2 that had none.", "In 14 random cases with no spin in the narrower cells, VASP's r²SCAN+rVV10 gave the saddles' heights over their two ends within 0.008 eV of this program's on average (1.0% of their mean size), and 0.04 eV at worst."], "outcome": "The top is a saddle that was converged on DFT's forces, with a negative curvature along its mode. DFT relaxations from its two sides gave the structures before and after it. Those could stop at 0.05 eV/Å, so either may be a shelf and no true minimum.", "top_above_the_reactants_eV": {"covered": {"rev-vdW-DF2": 0.15, "r²SCAN+rVV10": 0.15, "optB88-vdW": 0.17, "RPBE": 0.21, "range": "0.06 eV, 35% of their mean size (0.02 eV without RPBE)"}}, "top_above_the_free_molecule_eV": {"covered": {"rev-vdW-DF2": -0.51, "r²SCAN+rVV10": -0.58, "optB88-vdW": -0.66, "RPBE": 0.03, "range": "0.69 eV, 155% of their mean size (0.15 eV without RPBE)", "signs": "too near zero to tell"}, "clean": {"rev-vdW-DF2": -0.28, "r²SCAN+rVV10": -0.27, "optB88-vdW": -0.3, "RPBE": 0.2}}, "top_above_the_products_eV": {"covered": {"rev-vdW-DF2": 2.55, "r²SCAN+rVV10": 2.93, "optB88-vdW": 2.55, "RPBE": 2.74, "range": "0.38 eV, 14% of their mean size (0.38 eV without RPBE)"}, "clean": {"rev-vdW-DF2": 1.83, "r²SCAN+rVV10": 2.05, "optB88-vdW": 1.89, "RPBE": 1.96}}, "reaction_energy_eV": {"covered": {"rev-vdW-DF2": -2.4, "r²SCAN+rVV10": -2.78, "optB88-vdW": -2.38, "RPBE": -2.53, "range": "0.40 eV, 16% of their mean size (0.40 eV without RPBE)", "signs": "agree"}}, "rise_of_the_top_from_the_clean_face_eV": {"rev-vdW-DF2": -0.23, "r²SCAN+rVV10": -0.31, "optB88-vdW": -0.36, "RPBE": -0.18, "range": "0.18 eV, 67% of their mean size (0.13 eV without RPBE)", "signs": "agree"}, "rates": {"about": "By transition-state theory, at kT/h over the highest in free energy of the top and the two sides, with no tunnelling, diffusion or count of equivalent paths. Where two fragments meet, a constant is per site, and is to be multiplied by both coverages. The adsorbate's atoms vibrate harmonically on a rigid slab, with imaginary modes and those under 50 cm⁻¹ raised to that, which understates the entropy of what is loosely bound. They leave out the layer's own vibrations and the entropy of its arrangements.", "°C": [200, 300, 400], "forward": {"rev-vdW-DF2_zero_point_change_to_the_top_eV": -0.06, "rev-vdW-DF2_prefactor_over_the_top_at_300_°C_per_s": "3.4e+12", "log10_rate_constant_per_s": {"rev-vdW-DF2": [11.4, 11.7, 11.8], "r²SCAN+rVV10": [11.5, 11.7, 11.9], "optB88-vdW": [11.3, 11.5, 11.7], "RPBE": [10.9, 11.2, 11.4], "range": [0.6, 0.5, 0.5], "range_without_RPBE": [0.2, 0.2, 0.2]}}, "backward": {"rev-vdW-DF2_zero_point_change_to_the_top_eV": -0.12, "rev-vdW-DF2_prefactor_over_the_top_at_300_°C_per_s": "2.0e+13", "log10_rate_constant_per_s": {"rev-vdW-DF2": [-12.7, -8.1, -4.8], "r²SCAN+rVV10": [-16.7, -11.4, -7.6], "optB88-vdW": [-12.7, -8.1, -4.8], "RPBE": [-14.8, -9.8, -6.3], "range": [4.0, 3.3, 2.8], "range_without_RPBE": [4.0, 3.3, 2.8]}}, "from_the_gas": {"about": "Of an ideal gas that is trapped at every collision, and then either leaves or takes this step, on 15 sites a nm². It assumes a free way to where the path begins, which may be a ready hole in the layer, so the real chance may be orders of magnitude lower.", "collisions_per_site_and_s_at_10_Pa": [7100.0, 6500.0, 6000.0], "log10_chance_per_collision_if_the_way_in_is_free": {"rev-vdW-DF2": [0.0, 0.0, 0.0], "r²SCAN+rVV10": [0.0, 0.0, 0.0], "optB88-vdW": [0.0, 0.0, 0.0], "RPBE": [-2.6, -2.5, -2.3], "range": [2.6, 2.5, 2.3], "range_without_RPBE": [0.0, 0.0, 0.0]}}}, "in_rev-vdW-DF2": {"apart": {"HI*": "I to 1 Si", "H*": "H to 1 Mo and 1 Si", "I*": "I to 1 Si"}, "along_the_path": {"before": {"eV_against_the_top_on_the_structures_mesh": -0.15, "parting_I1–H2_Å": 1.64, "bonded": "I to 1 Si"}, "top": {"eV_against_the_top_on_the_structures_mesh": 0.0, "parting_I1–H2_Å": 1.71, "bonded": "I to 1 Si"}, "after": {"eV_against_the_top_on_the_structures_mesh": -2.22, "parting_I1–H2_Å": 4.57, "bonded": "I to 1 Si; H to 1 Mo and 1 Si"}}, "at_the_top": {"bonds_to_the_slab_Å": {"I1–Si(s)": [2.78]}, "own_bonds_Å": {"I1–H2": 1.71}, "bader_charge_e": 0.07, "bader_charges_e": {"I1": 0.08, "H2": -0.01}, "work_function_eV": {"the_layer_alone": 6.2, "with_it": 5.41}, "wavenumbers_cm-1": "287i 38 64 106 308 1497", "to_the_nearest_spectators_Å": ["H2–O(l) 2.49", "I1–O(l) 3.31", "H2–O(l) 3.32"], "structure_Å": "I1 0.00 0.00 1.82; H2 0.23 1.30 0.74; Si(s) -0.60 -0.67 -0.81; O(l) 1.92 3.01 0.07; O(l) 1.12 -0.89 -1.16; O(l) -0.53 4.21 -0.67"}}, "doubts": ["The barrier to getting through the layer from the gas has no estimate here, and may be what limits this step.", "Some of these results are doubtful; see the notes after them."], "notes_on_the_results": {"doubts": ["HI*, with the layer, moves an atom of the slab by about 1.91 Å, so it doesn't simply lie on the face as that was cut.", "In rev-vdW-DF2 1 of 7 starts of HI* didn't stay as they were. The lowest of those became H* + I*, 0.28 eV below the given state, which may be short-lived.", "H*, with the layer, moves an atom of the slab by about 2.07 Å, so it doesn't simply lie on the face as that was cut.", "I*, with the layer, moves an atom of the slab by about 1.91 Å, so it doesn't simply lie on the face as that was cut.", "The top, with the layer, moves an atom of the slab by about 1.91 Å, so it doesn't simply lie on the face as that was cut."]}, "run_times": ["a search for a fragment's layers with the learned potential PET-MAD (105 atoms): 2,355 s on 16 vCPUs (AMD EPYC).", "anneals by molecular dynamics, and relaxations with a learned potential, and not DFT (102 atoms): 101 s on one shared H100.", "relaxations with a learned potential, and not DFT (102 atoms): 1 s on one shared H100.", "rev-vdW-DF2 relaxation of a slab in our DFT code, 4 runs (102 atoms): 59 to 104 s each on 16 vCPUs (AMD EPYC).", "rev-vdW-DF2 single point on a slab in our DFT code, with a search for lower electronic states, 3 runs (102 to 104 atoms): 22 to 312 s each on 16 vCPUs (AMD EPYC).", "a search for a fragment's poses with the learned potential PET-MAD (86 atoms): 153 s on 16 vCPUs (AMD EPYC).", "a search for a step's saddles with the learned potential PET-MAD, 2 runs (86 to 104 atoms): 786 to 1,649 s each on 16 vCPUs (AMD EPYC, Intel Xeon).", "a search for a fragment's poses among spectators with the learned potential PET-MAD (104 atoms): 995 s on 16 vCPUs (Intel Xeon).", "rev-vdW-DF2 search for a saddle and its ends in our DFT code, with the learned potential PET-MAD choosing the steps (104 atoms): 1,087 s on 16 vCPUs (AMD EPYC).", "r²SCAN+rVV10 single point on a slab in our DFT code, with a search for lower electronic states, 2 runs (102 to 104 atoms): 142 to 155 s each on 16 vCPUs (AMD EPYC).", "optB88-vdW single point on a slab in our DFT code, with a search for lower electronic states, 2 runs (102 to 104 atoms): 37 to 59 s each on 16 vCPUs (AMD EPYC).", "RPBE single point on a slab in our DFT code, with a search for lower electronic states, 2 runs (102 to 104 atoms): 32 to 50 s each on 16 vCPUs (AMD EPYC, Intel Xeon).", "rev-vdW-DF2 force constants of an adsorbate by finite differences in our DFT code (104 atoms): 152 s on 16 vCPUs (AMD EPYC)."]}